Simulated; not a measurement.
{"formula": "Ca2YMoO6", "space_group": "C2/m", "property": "phonon spectrum", "method": {"name": "harmonic phonons by finite displacements in r²SCAN+U", "program": "Our DFT code for the forces and phonopy 4.13 for the interpolation, with our own scripts for the force constants and sums", "known_error": "In our tests of r²SCAN, 11 of 136 crystals with a measured structure had an imaginary mode, and in 7 crystals whose lowest mode was at 20i to 73i cm⁻¹, VASP's lay within 9 cm⁻¹ of it."}, "notes": ["The force constants are from frozen waves at 8 distinct wavevectors, on a superlattice that is at least 11 Å across.", "Its magnetic state has less symmetry than its space group, as has any distortion that comes with it, which can split modes, and where it makes two kinds of one named point, the softer is listed.", "The LO–TO splitting is from Born charges and ε∞ found by perturbation theory in our DFT code with PBEsol+U, on the crystal as relaxed in PBEsol+U, with a U of 4.38 eV on Mo, so the longitudinal modes and the highest frequency are less sure than the rest.", "The zone's boundary is listed only where a wave doubles the cell.", "The dispersion's lines are in the reciprocal axes of the conventional cell, and run from Γ up to the wave that doubles the primitive cell. A point with * is interpolated, which is least sure for the lowest branches, and can make a real mode imaginary. At ζ = 0 the longitudinal modes have their shift for that direction. The moments make some equivalent directions unlike. Each line is only one of those, and its indices don't say which.", "A negative frequency is an imaginary one.", "Wavevectors q are in the reciprocal axes of the conventional cell.", "The remaining notes are on the crystal's structure and ground state.", "The gap in r²SCAN+U may be too narrow, but a U on Mo or W can also open a gap in a crystal that is really a metal.", "r²SCAN+U can choose the wrong magnetic order, or give one to a crystal that really has none.", "A U can give moments to a compound with one d electron that really has none, as it does the metal SrVO₃, and VO₂, whose ions really pair."], "caution": "Some of these results are doubtful; see the notes after them.", "structure": {"cell": {"a": 9.727, "b": 5.789, "c": 5.696, "beta": 124.86}, "sites": [["Ca", "4i", 0.2479, 0, 0.7145], ["Y", "2a", 0, 0, 0], ["Mo", "2d", 0, 0.5, 0.5], ["O", "4i", 0.2758, 0, 0.1566], ["O", "8j", 0.0689, 0.2597, 0.3331]], "relaxed_in": "r²SCAN+U (U = 2.7 eV on Mo)", "starting_structure": "a calculated one from the Alexandria database"}, "values": {"has_imaginary_modes": true, "most_imaginary_frequency_cm-1": -109, "most_imaginary_at": "q = (1, 0, 0)", "highest_frequency_cm-1": 780, "optical_frequencies_at_gamma_cm-1": [66, 127, 158, 164, 204, 205, 210, 231, 236, 241, 251, 256, 280, 326, 329, 340, 343, 370, 379, 404, 437, 497, 506, 540, 549, 588, 776], "frequencies_at_zone_boundary_cm-1": {"q = (1, 0, 0)": [-109, 81, 87, 116, 127, 151, 181, 182, 185, 190, 198, 216, 224, 295, 300, 316, 325, 330, 353, 383, 392, 395, 451, 461, 508, 524, 571, 590, 684, 766], "q = (1, 0, 1/2)": [-51, 96, 97, 115, 122, 136, 146, 160, 227, 230, 234, 235, 247, 252, 260, 289, 335, 336, 366, 366, 378, 396, 439, 471, 520, 541, 548, 568, 729, 760], "q = (0, 0, 1/2)": [35, 80, 112, 119, 144, 145, 148, 165, 197, 216, 226, 230, 248, 270, 282, 295, 299, 341, 350, 350, 357, 389, 457, 459, 534, 538, 551, 566, 733, 771], "q = (1/2, 1/2, 0)": [48, 73, 115, 120, 158, 160, 188, 189, 209, 214, 222, 247, 260, 263, 272, 294, 306, 329, 339, 361, 389, 411, 430, 438, 521, 526, 550, 584, 736, 760], "q = (1/2, 1/2, 1/2)": [73, 88, 118, 128, 136, 159, 163, 170, 187, 202, 223, 230, 242, 266, 269, 293, 303, 322, 330, 379, 391, 404, 444, 451, 518, 522, 545, 558, 707, 762]}, "dispersion_cm-1": {"(ζ, 0, 0)": {"ζ = 0": [0, 0, 0, 66, 127, 158, 180, 205, 210, 231, 236, 240, 247, 256, 277, 280, 329, 340, 343, 365, 379, 404, 412, 437, 506, 540, 549, 588, 705, 776], "ζ = 1/2*": [-82, 82, 99, 123, 128, 171, 172, 185, 193, 197, 223, 223, 228, 287, 290, 305, 321, 333, 345, 367, 400, 402, 433, 453, 516, 545, 551, 600, 709, 779], "ζ = 1": [-109, 81, 87, 116, 127, 151, 181, 182, 185, 190, 198, 216, 224, 295, 300, 316, 325, 330, 353, 383, 392, 395, 451, 461, 508, 524, 571, 590, 684, 766]}, "(0, ζ, 0)": {"ζ = 0": [0, 0, 0, 127, 155, 158, 164, 204, 205, 216, 231, 236, 241, 251, 257, 295, 326, 329, 343, 370, 379, 386, 404, 437, 497, 540, 549, 588, 709, 776], "ζ = 1/2*": [57, 93, 119, 121, 138, 150, 161, 183, 207, 212, 222, 252, 255, 272, 278, 295, 302, 330, 332, 362, 369, 413, 438, 438, 504, 527, 544, 581, 717, 755], "ζ = 1": [-109, 81, 87, 116, 127, 151, 181, 182, 185, 190, 198, 216, 224, 295, 300, 316, 325, 330, 353, 383, 392, 395, 451, 461, 508, 524, 571, 590, 684, 766]}, "(0, 0, ζ)": {"ζ = 0": [0, 0, 0, 66, 127, 158, 180, 205, 210, 219, 231, 236, 241, 256, 266, 280, 329, 334, 340, 364, 379, 404, 423, 437, 506, 522, 549, 588, 726, 776], "ζ = 1/4*": [-11, 67, 101, 116, 124, 158, 159, 173, 196, 207, 221, 230, 232, 273, 292, 295, 314, 333, 336, 352, 374, 400, 440, 451, 515, 529, 551, 582, 728, 777], "ζ = 7/24*": [-16, 77, 109, 114, 134, 156, 160, 165, 192, 204, 221, 230, 236, 272, 293, 299, 310, 334, 337, 350, 371, 398, 444, 454, 518, 531, 551, 580, 729, 776], "ζ = 1/2": [35, 80, 112, 119, 144, 145, 148, 165, 197, 216, 226, 230, 248, 270, 282, 295, 299, 341, 350, 350, 357, 389, 457, 459, 534, 538, 551, 566, 733, 771]}}, "density_of_states": {"bin_width_cm-1": 40, "percent_of_modes": [0, 2, 8, 9, 10, 10, 8, 8, 9, 7, 4, 5, 3, 7, 3, 0, 0, 2, 2, 3], "percent_imaginary": 1.0}, "mean_frequency_cm-1": null, "zero_point_energy_meV_per_atom": null, "vibrational_entropy_J_per_K_mol_atoms": null, "isochoric_heat_capacity_J_per_K_mol_atoms": null}, "ground_state": {"method": "r²SCAN+U", "program": "our DFT code", "energy_above_hull_meV_per_atom": 53, "magnetic_order": "antiferromagnetic"}, "notes_on_the_results": {"notes": ["There are imaginary modes at 2 of the 8 wavevectors that were calculated. The lowest calculated mode is 109i cm⁻¹ at the zone-boundary point q = (1, 0, 0). It has 58% of its kinetic energy on O and 42% on Ca. O moves furthest. So the crystal would distort at 0 K, unless zero-point motion prevents it. Heat can make such a structure stable, which harmonic phonons can't show.", "The optical frequencies at Γ are without the shift of the longitudinal modes, which takes none above the highest.", "The sums over the modes don't count as values, since they need every mode to be real. With every imaginary mode, which is 1.0% of all, taken as a real one of the same size, the sums over the zone give a mean frequency of 321 cm⁻¹, a zero-point energy of 59.7 meV per atom, and at 298 K an entropy of 21.4 and a heat capacity of 20.0 J/(K·mol of atoms). The lowest gap in the spectrum runs from 473 to 497 cm⁻¹.", "The forces are those of its calculated antiferromagnetic order at 0 K."]}, "run_times": {"this_property": ["Our DFT code, r²SCAN+U single point, 151 runs (spin-polarised): from 26 s (20 atoms, 96 k-points) to 4.3 min (40 atoms, 48 k-points) on 16 vCPUs, summing to 4.3 h.", "Our DFT code, PBEsol+U single point, 4 runs (20 atoms, spin-polarised): from 15 s (24 k-points, light settings) to 27 s (36 k-points) on 4 vCPUs (Intel Xeon), summing to 84 s.", "Our DFT code, PBEsol+U single point (20 atoms, 150 k-points, spin-polarised): 30 s on 16 vCPUs (Intel Xeon).", "Our DFT code, PBEsol+U search for the lowest filling of the orbitals, 2 runs (20 atoms, 12 k-points, spin-polarised, light settings): 11 to 60 s each on 4 vCPUs (Intel Xeon).", "Our DFT code, PBEsol+U relaxation (20 atoms, 36 k-points, spin-polarised, 7 steps): 35 s on 16 vCPUs (Intel Xeon).", "Our DFT code, PBEsol+U single point with band energies, 2 runs (20 atoms, 150 k-points, spin-polarised): 45 s (bands at 147 k-points) and 67 s (bands at 59 k-points) on 16 vCPUs (Intel Xeon).", "Our DFT code, PBEsol+U DFPT permittivity and Born charges with their ground state (20 atoms, 96 k-points, further k-points of its own for the field's response, spin-polarised): 2.7 min on 16 vCPUs (Intel Xeon).", "phonopy, phonon spectrum and thermal properties from given force constants (10 atoms): 4 s on 4 vCPUs (AMD EPYC).", "phonopy, phonon density of states from given force constants (10 atoms): 3 s on 4 vCPUs (AMD EPYC).", "phonopy, phonon dispersion from given force constants (10 atoms): 2 s on 4 vCPUs (AMD EPYC).", "Together these used 71 vCPU-hours."]}}